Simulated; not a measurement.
{"formula": "TmFeO3", "space_group": "Pnma", "property": "relaxed structure and ground state", "method": {"name": "PBE", "program": "our DFT code", "in_general": "The crystal is relaxed with density functional theory in our DFT code, a plane-wave PAW code, using PBE, a GGA functional, with spin. DFT starts from a learned potential's guess (PET-MAD or PET-OMat) where that lies near the starting structure, and from the starting structure too where the guess goes far. A few collinear magnetic orders are tried wherever a moment survives, and the relaxation keeps the starting symmetry unless such an order lowers it. All this is at 0 K, for perfectly ordered crystals, without zero-point energy, spin–orbit coupling, a Hubbard U or long-range dispersion forces.", "caveats": ["Holding 4f in the core can leave false steps in formation energy against La and Lu, which keep it in the valence. We haven't measured them in PBE. A frozen 4f shell overstates the lanthanides' contraction. In our r²SCAN tests against measured cells, insulators' volumes were typically 2% too large with Pr or Nd and 1 to 2% too small with Dy to Tm, against 0.5% too large with Y, La or Lu.", "Our PAW files hold the 4f electrons of Tm in the core, as those of a trivalent ion, so its 4f moments and levels are left out unless a method treats that shell by name."]}, "notes": ["Tm is calculated as trivalent, with its 4f electrons held in the core, so their moment and levels are left out. Its PAW file is pslibrary's, regenerated by Quantum ESPRESSO 7.5's atomic code with an added f projector that was set by agreement with VASP.", "Holding 4f in the core can leave false steps in formation energy against La and Lu, which keep it in the valence. We haven't measured them in PBE. A frozen 4f shell overstates the lanthanides' contraction. In our r²SCAN tests against measured cells, insulators' volumes were typically 2% too large with Pr or Nd and 1 to 2% too small with Dy to Tm, against 0.5% too large with Y, La or Lu."], "values": {"volume_Å3_per_atom": 11.13, "density_g_per_cm3": 8.14, "formation_energy_eV_per_atom": -2.446, "band_gap_eV": 0.55, "least_direct_gap_eV": 0.55, "magnetic_order_without_4f_moments": "antiferromagnetic", "net_spin_moment_without_4f_moments_μB_per_formula_unit": 0.0, "largest_atomic_spin_moment_without_4f_moments_μB": 3.52}, "structure": {"cell": {"a": 5.611, "b": 7.604, "c": 5.217}, "sites": [["Tm", "4c", 0.0753, 0.25, 0.477], ["Fe", "4a", 0, 0, 0], ["O", "4c", 0.4539, 0.25, 0.623], ["O", "8d", 0.1918, 0.5624, 0.6908]], "relaxed_in": "PBE", "starting_structure": "a measured one from the Crystallography Open Database", "before_relaxation": {"space_group": "Pnma", "cell": {"a": 5.576, "b": 7.584, "c": 5.251}, "sites": [["Tm", "4c", 0.0691, 0.25, 0.481], ["Fe", "4a", 0, 0, 0], ["O", "4c", 0.4559, 0.25, 0.6148], ["O", "8d", 0.1943, 0.5587, 0.6907]]}}, "measured": ["Measured at an unlisted temperature: a = 5.576 Å, b = 7.584 Å and c = 5.251 Å (Marezio et al., Acta Crystallographica B 26, 2008, 1970; COD 2107088). The relaxed volume is 0.2% larger. In the measured cell, the relaxed fractional coordinates put every atom within 0.05 Å of its measured place."], "notes_on_the_results": {"notes": ["Relaxed TmFeO₃: space group Pnma, 20 atoms in the primitive cell, 11.13 Å³ per atom, 8.14 g/cm³", "Neighbours: Tm has 8 O at 2.20 to 2.70 Å [1 more O at 3.20 Å]. Fe has 6 O (2 at 2.00, 2 at 2.02 and 2 at 2.05 Å) [FeO₆ octahedron]. O1 has 2 Fe at 2.02 Å and 2 Tm at 2.20 and 2.26 Å. O2 has 2 Fe at 2.00 and 2.05 Å and 3 Tm (1 at 2.25, 1 at 2.44 and 1 at 2.70 Å). The shortest Tm–Fe distance is 3.05 Å, Tm–Tm 3.67 Å and Fe–Fe 3.80 Å.", "Formation energy: −2.446 eV per atom, from hcp Tm (space group P6_3/mmc), ferromagnetic bcc Fe (space group Im-3m) and O₂ molecules.", "Magnetism: antiferromagnetic, with no net moment. Spins are opposed in all of the Fe–Fe pairs at 3.80 Å and in all at 3.83 Å. The spins form alternating (110) layers, 2.3 Å apart. The pairs that O bridges at over 140° are Fe–O–Fe at 3.80 Å (140°) and 3.83 Å (142°), all opposed. The moments within atomic spheres, whose radii are about 0.4 of each atom's shortest bond and so grow with it, are Fe ±3.52 μB. Tm's 4f moment is left out, since its 4f electrons are held in the core.", "This is the lowest state found from 30 collinear starts. On one structure close to the final one, rougher runs with fewer k-points give the states these energies in meV per Fe, by the share of Fe–Fe pairs that are opposed: this order (all at 3.80 Å and all at 3.83 Å), −248; none at 3.80 Å and all at 3.83 Å, −159; half at 3.80 Å and half at 3.83 Å, −92; none at 3.80 Å and half at 3.83 Å, −69; parallel, 0. With each relaxed and with the full k-points, this state lies 184 meV per Fe below parallel spins. The list leaves out further states, from −55 up. In the list, the states at −159, −69 and 0 are metals.", "Band gap (PBE): 0.55 eV, direct, at the zone-boundary point k = (0, 0.5, 0.5). Here k is in the reciprocal axes of the conventional cell."]}, "run_times": {"this_calculation": ["Our DFT code, PBE single point, 22 runs (20 atoms): from 9 s (96 k-points, light settings) to 42 s (96 k-points, spin-polarised, light settings) on 4 vCPUs, summing to 11 min.", "Our DFT code, PBE single point, 19 runs (spin-polarised): from 11 s to 60 s (both of those: 40 atoms, 48 k-points, light settings) on 16 vCPUs, summing to 7.4 min.", "Our DFT code, PBE relaxation, 4 runs (20 atoms, spin-polarised): from 2.0 min (200 k-points, 15 steps) to 5.3 min (180 k-points, 10 steps) on 16 vCPUs, summing to 12 min.", "Our DFT code, PBE single point with band energies, 2 runs (20 atoms, 180 k-points, spin-polarised): 19 s (bands at 45 k-points) and 64 s (bands at 181 k-points) on 16 vCPUs.", "Together these used 6.3 vCPU-hours."]}}